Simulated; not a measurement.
{"formula": "Ba2PmBiO6", "space_group": "C2/m", "property": "relaxed structure and formation energy", "method": {"name": "r²SCAN", "program": "our DFT code", "known_error": "On compounds of trivalent lanthanides with 4f in the core in our tests, it missed measured volumes by 1.5% and five formation enthalpies by 0.1 eV per atom on average. Its competing phases and elements may have used any of our builds. Put on one zero, their energies agreed within 0.13 meV per atom in nine of ten, but about one magnetic run in fifty ended in another state."}, "notes": ["A learned potential took the relaxation's first steps, and DFT finished it. No distortion of lower symmetry was looked for, except any that an order of spins or orbitals brings, so the crystal may be unstable against one.", "The values with spin–orbit coupling rest on a further run, with no atom moved. All the others leave it out. In our tests on four compounds of Pb, formation energies lay 0.12 eV per atom below measured enthalpies on average without the coupling, and 0.03 below with it.", "The hull is built from a list of measured and predicted phases of these elements, in the same method. Most of those were relaxed by a learned potential and then loosely by DFT, which in a few left the potential's cell as it was.", "The density takes Pm's mass number as 145.", "A label such as O1 counts that element's sites, in the structure's order.", "The formation energy is relative to bcc Ba, double hcp Pm, rhombohedral Bi and O₂ molecules.", "Pm is calculated as trivalent, with its 4f electrons held in the core, so their moment and levels are left out. Its PAW file is pslibrary's, regenerated with an added f projector that was set by agreement with VASP.", "Holding 4f in the core leaves false steps in formation energy from one lanthanide to the next. In our tests against measurement, and relative to La₂O₃, the sesquioxides in plain r²SCAN are bound too weakly by 0.4 eV for each Pr, 0.25 for Nd and 0.1 for Sm, and too strongly by up to 0.1 for Tb to Er and 0.2 for Tm. Gd's and Lu's, with 4f in the valence, are 0.15 and 0.2 too weak on that scale. The steps are smaller in alloys. The energy above the hull mostly cancels these steps. A frozen 4f shell overstates the lanthanides' contraction. In our r²SCAN tests against measured cells, insulators' volumes were typically 2% too large with Pr or Nd and 1 to 2% too small with Dy to Tm, against 0.5% too large with Y, La or Lu.", "Promethium has no stable isotope, so this crystal is radioactive.", "The gap in r²SCAN is usually too narrow, but the 4f levels that are left out, above all Pr's and Tb's, can really lie inside a wide gap, and make the real one narrower still.", "Its values with spin–orbit coupling are our DFT code's without it, plus the changes that VASP finds in r²SCAN, since our DFT code can't add it with our PAW files that hold 4f electrons in the core."], "caution": "Some of these results are doubtful; see the notes after them.", "structure": {"cell": {"a": 10.631, "b": 6.15, "c": 6.199, "beta": 125.29}, "sites": [["Ba", "4i", 0.2485, 0, 0.7426], ["Pm", "2a", 0, 0, 0], ["Bi", "2d", 0, 0.5, 0.5], ["O", "4i", 0.2625, 0, 0.1941], ["O", "8j", 0.0373, 0.2597, 0.3007]], "relaxed_in": "r²SCAN", "before_relaxation": {"source": "a calculated one, made by putting other elements into a structure from the Materials Project or the Crystallography Open Database and relaxing it with the learned potential PET-OMat", "space_group": "C2/m", "cell": {"a": 10.745, "b": 6.221, "c": 6.261, "beta": 125.19}, "sites": [["Ba", "4i", 0.2485, 0, 0.7411], ["Pm", "2a", 0, 0, 0], ["Bi", "2d", 0, 0.5, 0.5], ["O", "4i", 0.2604, 0, 0.1916], ["O", "8j", 0.038, 0.2578, 0.2991]]}}, "values": {"formation_energy_eV_per_atom": -2.607, "energy_above_hull_meV_per_atom": 0, "band_gap_eV": 2.58, "gap_is_direct": false, "least_direct_gap_eV": 2.63, "density_g_per_cm3": 7.27, "volume_Å3_per_atom": 16.54, "magnetic_order_without_4f_moments": "none", "formation_energy_with_spin_orbit_eV_per_atom": -2.567, "band_gap_with_spin_orbit_eV": 2.6, "least_direct_gap_with_spin_orbit_eV": 2.66, "dimensions_of_bonding": 3, "is_polar": false, "nearest_neighbours_Å": {"Bi–O": 2.11, "Pm–O": 2.31, "Ba–O": 2.72}, "neighbours": {"Ba": "11 O at 2.72 to 3.36 Å [1 more O at 3.49 Å]", "Pm": "6 O at 2.31 Å [PmO₆ octahedron]", "Bi": "6 O at 2.11 Å [BiO₆ octahedron]", "O1": "1 Bi at 2.11 Å, 1 Pm at 2.31 Å and 3 Ba (1 at 2.72 and 2 at 3.11 Å)", "O2": "1 Bi at 2.11 Å, 1 Pm at 2.31 Å and 4 Ba (2 at 2.83 to 2.85 and 2 at 3.30 to 3.36 Å)"}, "shortest_distances_of_other_pairs_Å": {"Ba–Bi": 3.75, "Ba–Pm": 3.76}, "lowest_mixture_of_other_formulas": [{"formula": "Ba4Bi2O9", "space_group": "P-1", "share_of_atoms": 0.75, "formation_energy_eV_per_atom": -2.152, "structure_is_by_analogy": true}, {"formula": "Pm2O3", "space_group": "Ia-3", "share_of_atoms": 0.25, "formation_energy_eV_per_atom": -3.675, "structure_is_from": "the Materials Project"}], "energy_above_that_mixture_meV_per_atom": -75}, "notes_on_the_results": {"notes": ["Through its 11 O, Ba shares faces with 4 Ba, 3 Pm and 3 Bi, edges with 2 Ba, 1 Pm and 1 Bi, and corners with 10 Ba. Through its 6 O, Pm shares faces with 6 Ba, edges with 2 Ba, and corners with 6 Bi. Through its 6 O, Bi shares faces with 6 Ba, edges with 2 Ba, and corners with 6 Pm.", "Another structure of this formula, one built by analogy with a form of Ba₂LuBiO₆, in space group R-3, is level with the crystal, and has nearly the same volume.", "The relaxed crystal is itself among the listed phases, one built by analogy with a form of Ba₂NdBiO₆.", "No moments survive from a start with parallel spins.", "The band gap is indirect, from the zone-boundary point k = (0, 0, 0.5) to the zone-boundary point k = (1, 0, 0). The least direct gap lies at the zone-boundary point k = (1, 0, 0). Here k is in the reciprocal axes of the conventional cell.", "In VASP's r²SCAN, the gap with spin–orbit coupling is 2.59 eV, against 2.58 eV without it."]}, "run_times": {"relaxation_and_ground_state": ["Our DFT code, r²SCAN single point, 2 runs (10 atoms): 18 s (60 k-points, spin-polarised) and 22 s (6×6×6 k-mesh) on 4 vCPUs (Intel Xeon).", "Our DFT code, r²SCAN relaxation (10 atoms, 60 k-points, 5 steps): 15 s on 4 vCPUs (Intel Xeon).", "Our DFT code, r²SCAN single point with band energies, 2 runs (10 atoms, 60 k-points): 12 s (bands at 19 k-points) and 19 s (bands at 116 k-points) on 4 vCPUs (Intel Xeon)."]}}